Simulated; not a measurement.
{"step": "Ni(CO)2* → Ni(CO)* + CO*", "covered_by": "Ni*, 18 in the cell, or 15.6 a nm²", "face": "NiSi₂(111)", "about": "Part of a network of reactions for the thermal atomic layer deposition of NiSi2 on itself. The slab was cut from the crystal at rev-vdW-DF2's lattice (a = 5.437 Å), and is 10.9 Å thick, with its lowest 50% of atoms held and Si outermost. In rev-vdW-DF2 it had the lowest surface energy of 18 endings of 9 low-index faces that aren't polar, each in its smallest cell, at chemical potentials midway between those of the film's equilibria with its two neighbouring solids. In rev-vdW-DF2's tests of this slab with Cl, CO and an adatom, a finer k-mesh than the energies' moved an energy of adsorption by up to 0.02 eV (2.5%), a wider cell (where the site was the same) by 0.009 eV (1.1%), and more held layers by 0.01 eV (1.2%), where the percentages are of those energies' mean size.", "method": "Plane-wave PAW DFT in our DFT code. rev-vdW-DF2 made the structures and vibrations, from starts that learned potentials proposed, and r²SCAN+rVV10, optB88-vdW and RPBE are single points on those structures. optB88-vdW is close kin to rev-vdW-DF2, so their agreement shows little. RPBE has no dispersion, so it binds large fragments too weakly, to the slab and to each other. A star marks what is adsorbed. Energies are electronic, with no zero-point energy unless they say so. PET-MAD ran with D3 dispersion. The slab is Ni36Si72, with its lowest 54 atoms held, in a cell of 1.15 nm² by 30 Å, with a dipole correction. Its k-mesh is 2×2 shifted for structures and 3×3 shifted for energies, which are extrapolated from a Gaussian smearing of 0.2 eV. Each energy had a search for lower electronic states. rev-vdW-DF2's also tested for a magnet, and the other methods have spin only where it found one. But r²SCAN+rVV10, which favours magnets, was tried with spin on this layer in any case. In a bond or a structure the slab's atoms are marked (s) and the layer's (l), and z is from the slab's highest atom under the layer alone. Atoms count as bonded within 1.22 times the sum of their covalent radii plus 0.1 Å, and hollows of different stacking aren't told apart. Wavenumbers are with the slab held still, so by the reduced mass the stretch of a bond to one of its atoms is too low, by up to about half where that atom is much the lighter. The layer is held still too, so the stretch of a heavy atom's bond to one of its light atoms can be several times too low. The layer serves as the surface. Its atoms stay near their places in the lowest arrangement found in which all touch the slab, and none of the slab's moves by over about 1.8 Å. Each energy is taken against that layer alone. Whatever the equation names is added to the whole layer. Whether such a layer would form, or last at a process's temperature, isn't tested here. Each reactant and product is at its lowest found, in a cell of its own with the whole layer.", "the_layer_alone_in_rev-vdW-DF2": {"copies_by_their_bonds": {"Ni to 3 Ni and 4 Si": 9, "Ni to 1 Ni and 3 Si": 9}, "contacts_of_bonding_length_between_copies": {"Ni–Ni": 27}, "it_rebuilds_the_face": "It moves atoms of the slab by up to about 1.4 Å."}, "search": "The learned potential PET-MAD began 18 scans and 40 guesses with the bonds half made, and refined the lowest. DFT tried 2 of its lowest paths, and a lower one may exist. Moves between sites are taken to be faster than the step.", "known_errors": ["Against 15 barriers of small molecules on Ru, Rh, Ir and NiAl, derived from measurements (three are those of functionals that match molecular beams, one of them RPBE), the mean absolute error was 0.41 eV (46% of the mean size) in rev-vdW-DF2, 0.50 (55%) in r²SCAN+rVV10, 0.35 (39%) in optB88-vdW and 0.16 (18%) in RPBE. On average rev-vdW-DF2 put the 7 from the gas 0.56 eV (77%) too low, the 5 splittings on the surface 0.29 eV (31%) too low and the 3 recombinations 0.28 eV (22%) too high. In rev-vdW-DF2, 29 differences between them of over 0.2 eV (0.87 on average) were 58% off, and 86% had the right sign. So rev-vdW-DF2 missed our pass mark (0.2 eV and 25%, with differences under 50% off and 85% right in sign). RPBE met it. Trends between faces are barely tested. No measured case had a halogen, a precursor or a large ligand, or was on Mo or a silicide.", "In all 26 whole reactions that were checked against tabulated enthalpies (of metal halides, carbonyls and RuO₄), all four methods put the way from the gaseous precursor to the film too far uphill, by a mean 1.6 to 1.9 eV a molecule (47% to 57% of the mean size). Their spread doesn't show this error, and how it's shared among the steps is unknown.", "That check is of clean faces. Among spectators only two values were checked, water's binding among O on Ru and CO's barrier to burning among O on Rh (with 0.44 of a layer, against the measured 0.5), and the mean absolute error was 0.18 eV (20% of the mean size) in rev-vdW-DF2, 0.33 (37%) in r²SCAN+rVV10, 0.18 (21%) in optB88-vdW and 0.27 (30%) in RPBE. These are too few for a pass.", "A lower arrangement may exist. A fragment that is no step's reactant has seldom had such a start.", "Of 161 random states and tops on covered faces, a search twice as long from another seed found one lower by over 0.1 eV for 29 (18%), by 1.12 eV at most, and only a higher one for 25. It found one for 1 of the 2 that had none.", "In 14 random cases with no spin in the narrower cells, VASP's r²SCAN+rVV10 gave the saddles' heights over their two ends within 0.008 eV of this program's on average (1.0% of their mean size), and 0.04 eV at worst."], "outcome": "The top is a saddle that was converged on DFT's forces, with a negative curvature along its mode. DFT relaxations from its two sides gave the structures before and after it. Those could stop at 0.05 eV/Å, so either may be a shelf and no true minimum.", "top_above_the_reactants_eV": {"covered": {"rev-vdW-DF2": 0.65, "r²SCAN+rVV10": 0.67, "optB88-vdW": 0.63, "RPBE": 0.65, "range": "0.04 eV, 6% of their mean size (0.04 eV without RPBE)"}, "clean": {"rev-vdW-DF2": 0.72, "r²SCAN+rVV10": 0.67, "optB88-vdW": 0.79, "RPBE": 0.74}}, "top_above_the_products_eV": {"covered": {"rev-vdW-DF2": 0.45, "r²SCAN+rVV10": 0.52, "optB88-vdW": 0.46, "RPBE": 0.62, "range": "0.17 eV, 33% of their mean size (0.07 eV without RPBE)"}, "clean": {"rev-vdW-DF2": 0.27, "r²SCAN+rVV10": 0.3, "optB88-vdW": 0.28, "RPBE": 0.34}}, "reaction_energy_eV": {"covered": {"rev-vdW-DF2": 0.2, "r²SCAN+rVV10": 0.15, "optB88-vdW": 0.17, "RPBE": 0.03, "range": "0.17 eV, 124% of their mean size (0.05 eV without RPBE)", "signs": "too near zero to tell"}, "clean": {"rev-vdW-DF2": 0.45, "r²SCAN+rVV10": 0.37, "optB88-vdW": 0.51, "RPBE": 0.41}}, "rise_of_the_top_from_the_clean_face_eV": {"rev-vdW-DF2": -0.67, "r²SCAN+rVV10": -0.74, "optB88-vdW": -0.65, "RPBE": -0.49, "range": "0.25 eV, 39% of their mean size (0.09 eV without RPBE)", "signs": "agree"}, "rates": {"about": "By transition-state theory, at kT/h over the highest in free energy of the top and the two sides, with no tunnelling, diffusion or count of equivalent paths. Where two fragments meet, a constant is per site, and is to be multiplied by both coverages. The adsorbate's atoms vibrate harmonically on a rigid slab, with imaginary modes and those under 50 cm⁻¹ raised to that, which understates the entropy of what is loosely bound. They leave out the layer's own vibrations and the entropy of its arrangements.", "°C": [200, 300, 400], "forward": {"rev-vdW-DF2_zero_point_change_to_the_top_eV": 0.0, "rev-vdW-DF2_prefactor_over_the_top_at_300_°C_per_s": "3.1e+12", "log10_rate_constant_per_s": {"rev-vdW-DF2": [5.5, 6.7, 7.6], "r²SCAN+rVV10": [5.3, 6.6, 7.5], "optB88-vdW": [5.8, 6.9, 7.8], "RPBE": [5.6, 6.8, 7.6], "range": [0.5, 0.3, 0.3], "range_without_RPBE": [0.5, 0.3, 0.3]}}, "backward": {"rev-vdW-DF2_zero_point_change_to_the_top_eV": -0.02, "rev-vdW-DF2_prefactor_over_the_top_at_300_°C_per_s": "1.2e+12", "log10_rate_constant_per_s": {"rev-vdW-DF2": [7.4, 8.2, 8.8], "r²SCAN+rVV10": [6.7, 7.6, 8.3], "optB88-vdW": [7.4, 8.2, 8.8], "RPBE": [5.6, 6.8, 7.5], "range": [1.8, 1.4, 1.3], "range_without_RPBE": [0.7, 0.6, 0.5]}}}, "in_rev-vdW-DF2": {"apart": {"Ni(CO)2*": "Ni to 3 Ni and 1 Si; C to 1 Ni (×2)", "Ni(CO)*": "Ni to 4 Ni and 3 Si", "CO*": "C to 1 Ni"}, "along_the_path": {"before": {"eV_against_the_top_on_the_structures_mesh": -0.62, "parting_Ni1–C2_Å": 1.86, "bonded": "Ni to 4 Ni and 1 Si; C to 1 Ni (×2)"}, "top": {"eV_against_the_top_on_the_structures_mesh": 0.0, "parting_Ni1–C2_Å": 3.65, "bonded": "Ni to 3 Ni and 1 Si; C to 1 Ni (×2)"}, "after": {"eV_against_the_top_on_the_structures_mesh": -0.3, "parting_Ni1–C2_Å": 4.46, "bonded": "Ni to 3 Ni and 1 Si; C to 1 Ni (×2)"}}, "at_the_top": {"bonds_to_the_slab_Å": {"Ni1–Si(s)": [2.24], "Ni1–Ni(l)": [2.31, 2.35, 2.7], "C2–Ni(l)": [1.77], "C4–Ni(l)": [1.94]}, "own_bonds_Å": {"C2–O3": 1.15, "Ni1–C4": 1.84, "C4–O5": 1.17}, "bader_charge_e": -0.41, "bader_charges_e": {"Ni1": 0.08, "C2": 0.93, "O3": -1.1, "C4": 0.77, "O5": -1.07}, "work_function_eV": {"the_layer_alone": 4.96, "with_it": 5.24}, "wavenumbers_cm-1": "32i 38 44 47 121 201 210 276 358 362 371 396 436 1870 2016", "structure_Å": "Ni1 0.00 0.00 1.77; C2 -0.08 3.59 2.46; O3 -0.13 3.61 3.61; C4 -1.66 0.06 2.55; O5 -2.29 0.05 3.54; Si(s) 0.01 -0.92 -0.28; Ni(l) 0.03 1.34 -0.57; Ni(l) -2.01 0.25 0.65; Ni(l) 1.96 0.19 0.49; Ni(l) 0.00 3.55 0.69"}}, "run_times": ["a search for a fragment's layers with the learned potential PET-MAD (135 atoms): 3,081 s on 16 vCPUs (AMD EPYC).", "anneals by molecular dynamics, and relaxations with a learned potential, and not DFT (126 atoms): 50 s on one shared H100.", "relaxations with a learned potential, and not DFT (126 atoms): 1 s on one shared H100.", "rev-vdW-DF2 relaxation of a slab in our DFT code, 3 runs (126 atoms): 94 to 209 s each on 16 vCPUs (AMD EPYC).", "rev-vdW-DF2 single point on a slab in our DFT code, with a search for lower electronic states, 4 runs (126 to 131 atoms): 41 to 895 s each on 16 vCPUs (AMD EPYC, Intel Xeon).", "a search for a fragment's poses with the learned potential PET-MAD (131 atoms): 1,214 s on 16 vCPUs (AMD EPYC).", "a search for a step's saddles with the learned potential PET-MAD (131 atoms): 3,424 s on 16 vCPUs (AMD EPYC).", "rev-vdW-DF2 search for a saddle and its ends in our DFT code, with the learned potential PET-MAD choosing the steps (131 atoms): 2,137 s on 16 vCPUs (Intel Xeon).", "r²SCAN+rVV10 single point on a slab in our DFT code, with a search for lower electronic states, 2 runs (126 to 131 atoms): 263 to 452 s each on 16 vCPUs (AMD EPYC, Intel Xeon).", "optB88-vdW single point on a slab in our DFT code, with a search for lower electronic states, 2 runs (126 to 131 atoms): 106 to 110 s each on 16 vCPUs (AMD EPYC, Intel Xeon).", "RPBE single point on a slab in our DFT code, with a search for lower electronic states, 2 runs (126 to 131 atoms): 60 to 77 s each on 16 vCPUs (AMD EPYC, Intel Xeon).", "r²SCAN+rVV10 single point on a slab in our DFT code, with a search for lower electronic states, 2 runs (126 to 131 atoms): 372 to 729 s each on 32 vCPUs (AMD EPYC, Intel Xeon).", "rev-vdW-DF2 force constants of an adsorbate by finite differences in our DFT code (131 atoms): 1,005 s on 16 vCPUs (Intel Xeon)."]}